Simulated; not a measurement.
{"formula": "Sr9Cu2Zn4O14", "space_group": "C2/m", "property": "Seebeck coefficient against doping and temperature", "of": {"carriers": "holes"}, "method": {"name": "Boltzmann equation at a constant relaxation time, on r²SCAN's bands with spin–orbit coupling", "program": "The DFT code and BoltzTraP2 26.3.1", "known_error": "In our only tests with gaps over 1 eV in r²SCAN, on three oxides and TiCoSb, whose gaps reach 2.2 eV, it fell short of all 14 measured coefficients, typically by a third. Our checks add no k-points between the lines that a note describes, so a value can occasionally be off by several times what they show, above all where many bands cross near an edge, as in a supercell."}, "notes": ["Each mass is that of one parabolic band with as many holes and the same conductivity or Seebeck coefficient.", "While one sign of carrier conducts, the coefficient depends on how the relaxation time changes with energy, and not on its length. The second set of values has scattering in proportion to the density of states, which in doped crystals missed measurements by more, nearly always falling short, and sometimes had the wrong sign.", "Doping only moves the Fermi level in the static crystal's bands, which is crude at 10²¹ per cm³. Phonon drag and polarons are left out, and whether the crystal can be so doped or so heated isn't calculated.", "The remaining notes are on the crystal's structure and ground state.", "r²SCAN binds monovalent Cu in oxides too weakly against divalent Cu and the metal, by about 0.1 eV for each Cu atom in our test against measurement. So it makes Cu₂O unstable against CuO and Cu, though the real one is stable.", "r²SCAN puts Cu's and Ag's filled d levels too high, so such a compound's gap is typically 0.8 to 1.5 eV too narrow, and can close."], "caution": "Some of these results are doubtful; see the notes after them.", "structure": {"cell": {"a": 22.109, "b": 3.614, "c": 11.298, "beta": 98.62}, "sites": [["Sr", "2a", 0, 0, 0], ["Sr", "4i", 0.0096, 0, 0.3087], ["Sr", "4i", 0.1866, 0, 0.3977], ["Sr", "4i", 0.1862, 0, 0.7251], ["Sr", "4i", 0.1934, 0, 0.0703], ["Cu", "4i", 0.3933, 0, 0.1238], ["Zn", "4i", 0.3899, 0, 0.7972], ["Zn", "4i", 0.3975, 0, 0.4616], ["O", "4i", 0.0811, 0, 0.5906], ["O", "4i", 0.0936, 0, 0.1437], ["O", "4i", 0.2974, 0, 0.7689], ["O", "4i", 0.3033, 0, 0.4297], ["O", "4i", 0.3095, 0, 0.0986], ["O", "4i", 0.4114, 0, 0.6355], ["O", "4i", 0.4748, 0, 0.1497]], "relaxed_in": "r²SCAN", "starting_structure": "a measured one from the Crystallography Open Database"}, "values": {"net_doping_per_cm3": [1e+18, 1e+19, 1e+20, 1e+21], "seebeck_coefficient_microvolt_per_K": {"300 K": [698, 500, 301, 110], "600 K": [770, 572, 374, 179], "900 K": [820, 622, 423, 229]}, "seebeck_coefficient_with_scattering_by_density_of_states_microvolt_per_K": {"300 K": [687, 488, 289, 85], "600 K": [747, 549, 350, 153], "900 K": [803, 604, 406, 213]}, "seebeck_coefficient_by_axis_microvolt_per_K": {"best conducting": {"300 K": [694, 495, 296, 93], "600 K": [758, 560, 362, 166], "900 K": [816, 617, 419, 226]}, "second": {"300 K": [706, 508, 312, 139], "600 K": [786, 587, 389, 194], "900 K": [815, 617, 418, 220]}, "third": {"300 K": [748, 550, 353, 179], "600 K": [943, 744, 548, 366], "900 K": [1103, 904, 706, 511]}}, "conductivity_over_relaxation_time_1e18_per_ohm_m_s": {"300 K": [0.0018, 0.018, 0.18, 1.4], "600 K": [0.00098, 0.0098, 0.096, 0.82], "900 K": [0.00066, 0.0066, 0.066, 0.59]}, "conductivity_over_relaxation_time_by_axis_1e18_per_ohm_m_s": {"best conducting": {"300 K": [0.0036, 0.036, 0.35, 2.6], "600 K": [0.0018, 0.018, 0.17, 1.4], "900 K": [0.0012, 0.011, 0.11, 1.0]}, "second": {"300 K": [0.0019, 0.019, 0.19, 1.5], "600 K": [0.0011, 0.011, 0.11, 1.0], "900 K": [0.00081, 0.0081, 0.08, 0.74]}, "third": {"300 K": [1.3e-05, 0.00013, 0.0013, 0.012], "600 K": [1.4e-05, 0.00014, 0.0014, 0.015], "900 K": [3e-05, 0.0003, 0.0031, 0.033]}}, "fermi_level_below_the_valence_band_top_eV": {"300 K": [-0.17, -0.11, -0.05, 0.03], "600 K": [-0.39, -0.27, -0.15, -0.02], "900 K": [-0.62, -0.45, -0.27, -0.08]}, "conductivity_mass_in_electron_masses": {"300 K": [15, 15, 16, 21], "600 K": [29, 29, 29, 34], "900 K": [42, 43, 43, 47]}, "seebeck_mass_in_electron_masses": {"300 K": [4.9, 4.9, 4.8, 4.0], "600 K": [4.3, 4.3, 4.2, 4.0], "900 K": [4.2, 4.2, 4.2, 4.1]}, "highest_power_factor_over_relaxation_time_1e10_W_per_m_K2_s": {"300 K": 2.2, "600 K": 2.6, "900 K": 3.1}, "doping_at_that_power_factor_per_cm3": {"300 K": 4e+20, "600 K": 9e+20, "900 K": 1e+21}, "seebeck_coefficient_at_that_power_factor_microvolt_per_K": {"300 K": 190, "600 K": 192, "900 K": 229}, "gap_of_these_bands_eV": 2.32}, "ground_state": {"method": "r²SCAN", "program": "dft", "energy_above_hull_meV_per_atom": 2, "magnetic_order": "none"}, "notes_on_the_results": {"notes": ["The holes are so heavy that they may hop rather than move in bands, which the calculation assumes.", "The bands have a gap of 2.32 eV, against a gap of 2.34 eV without spin–orbit coupling.", "Within 0.3 eV of their top, the valence bands have maxima at Γ (one valley), at a point near k = (0.01, 0.14, −0.5) (2 valleys, 0.09 eV lower), at the zone-boundary point k = (1, 0, −0.5) (one valley, 0.13 eV lower), at a point near k = (1, 0.22, 0) (2 valleys, 0.24 eV lower) and further off at other points. Here k is in the reciprocal axes of the conventional cell. Valleys with a barrier of under 15 meV between them count as one. Where two bands cross, the interpolation can make the crossing look like a valley.", "The sums count the calculated bands' states within 1.2 eV of the band edges, with BoltzTraP2's limit on the Fermi function's argument (fd._FD_XMAX) set to 60. For the second set, our script finds the mean squared velocity at each energy in bins of 0.005 meV, on up to eight randomly shifted k-meshes.", "BoltzTraP2 interpolated the bands from 210 k-points that symmetry leaves distinct, and misses further points near the edges by about 1 meV. The crystal's lattice planes lie up to 11.2 Å apart, so each k-point near a band edge was put on a line of 12 across the zone, at right angles to those planes. As a check, the sums were repeated with lines of half as many, and with a Fourier series that is smoother from one line to the next, each time with other random shifts. That changes the given tables of Seebeck coefficients and conductivities by 4% or less, with a coefficient's size taken as at least 86 μV/K and at most 500.", "The values without an axis are for grains of all orientations side by side. In so low a symmetry the axes are the conductivity's principal ones, which are found anew at each doping and temperature. It can conduct under 5% as well along the third as it does at best, so the coefficient there is of little use.", "The highest power factor is sought among the dopings of 10¹⁷ to 10²¹ per cm³ that give the coefficient the carriers' own sign, and leave the Fermi level within 0.5 eV of the gap. At 900 K it is still rising at one of those limits."]}, "run_times": {"this_property": ["r²SCAN+SOC single point with band energies, 2 runs (29 atoms, 40 k-points): 54 s (bands at 36 k-points) and 60 s (bands at 58 k-points) on 16 vCPUs (AMD EPYC).", "r²SCAN+SOC single point with band energies (29 atoms, 40 k-points, bands at 142 k-points): 9.1 min on 16 vCPUs (Intel Xeon).", "BoltzTraP2, band interpolation and Boltzmann transport, 3 runs (29 atoms, 17 bands): from 9 s to 11 s (both of those: 210 irreducible k-points) on 4 vCPUs (AMD EPYC), summing to 30 s.", "BoltzTraP2, band interpolation and search for valleys (29 atoms, 17 bands, 74 irreducible k-points): 2 s on 4 vCPUs (AMD EPYC).", "Together these used 3.0 vCPU-hours."]}}